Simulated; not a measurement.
{"material": "Pm-3m HfRu(100) on P4/mmm TiAlN₂(001) [rock salt (100)]", "family": "joints between two conductors", "design": {"substrate": "TiAlN2", "film": "HfRu", "fit": 1}, "method": "One abrupt interface between two stoichiometric slabs in vacuum, at 0 K, with the film strained to the substrate. Indices are on the axes of each space group's standard setting. Each crystal was relaxed beforehand in r²SCAN+rVV10 in VASP. The learned potential PET-MAD ranked its faces and endings, and with D3 chose the arrangement, and but for magnetic metals and some other magnets set the film's thinning and inner displacements and each slab's far face, which DFT holds as they are. r²SCAN+rVV10 in our DFT code (PAW, 480 eV, dipole correction) relaxed up to 6 Å on each side of the interface, and the same atoms of each slab alone, for up to three pairs of endings. The values are those of the pair with the highest work of separation less the cost of its two cuts, which is the potential's less what the bare slabs gain in DFT.", "check_against_measurements": {"summary": "The works were compared with published values for 30 pairs. The 6 pairs of solid elements, whose values rest on estimated surface energies, were 0.27 J/m² off (root mean square), but the 24 of a metal on a carbide, nitride or boride, mostly measured as liquid drops and then raised by 28% (the median by which the solid metals' calculated surface energies exceed their liquids' measured surface tensions), were 1.3 J/m² too high on average, and their differences hardly beat predicting none (1.15 against 1.26 J/m²). The work functions of 41 faces, nearly all of elements, were 0.31 eV off, and 0.11 eV too low on average. Works between other compounds, and the distance, are unchecked. About a fifth of the library was added after this comparison: most of its magnets, ordered alloys and semimetals, every crystal of over 24 atoms, and those with Pr, Nd or a noble gas.", "properties": {"work of separation": {"bar": "missed, with an error in a change of 1.18 J/m², against a bar of 0.45 and 1.44 for predicting no change", "least_change_taken_as_resolved": "1.45 J/m²"}, "contact potential": {"bar": "missed, with an error in a change of 0.41 eV, against a bar of 0.30 and 0.82 for predicting no change", "least_change_taken_as_resolved": "0.45 eV"}}}, "warnings": ["Under this face, TiAlN₂'s ordered cell has planes with unlike shares of Al and Ti, where a random alloy's are alike. So its bare levels and the values belong to this ordering and ending, and needn't be the alloy's.", "TiAlN₂ is a small ordered cell, which stands for a crystal whose mixed atoms are usually disordered.", "Nothing tests how far the two crystals would react in time, or whether this interface could be grown. Other faces, endings or oxygen contents can give very different values."], "substrate": {"formula": "TiAlN2", "space_group": "P4/mmm", "lattice_lengths_A": [2.923, 2.923, 4.207], "face": "(001)", "cells_in_the_ending": 1, "outer_planes_before_relaxing": "TiN, AlN at 2.1 Å", "on_the_relaxed_bare_face": "each element's outermost atom lies at a depth of 0.0 Å for N, 0.0 Å for Ti and 2.1 Å for Al", "bare_work_function_eV": 1.65}, "film": {"formula": "HfRu", "space_group": "Pm-3m", "lattice_lengths_A": [3.219, 3.219, 3.219], "face": "(100)", "cells_in_the_ending": 1, "outer_planes_before_relaxing": "Ru, Hf at 1.6 Å", "on_the_relaxed_bare_face": "each element's outermost atom lies at a depth of 0.0 Å for Ru and 1.3 Å for Hf", "note": "The lattice lengths are the unstrained crystal's, and the bare levels the strained film's.", "bare_work_function_eV": 4.08}, "fit": "4 cells of HfRu(100) on 5 of TiAlN₂(001), with [001] along [120], in 42.7 Å² and 92 atoms; the film is strained by +1.5% and +1.5% in the plane and −0.5% along its normal", "values": {"work_of_separation_J_per_m2": 3.57, "shortest_distance_across_A": 2.25, "contact_potential_eV": 2.43}, "standard_errors": {}, "definitions": {"work_of_separation_J_per_m2": "The energy to part the interface into two relaxed slabs, with the film still strained.", "shortest_distance_across_A": "The shortest distance between an atom of the substrate and one of the film.", "contact_potential_eV": "The film's work function less the substrate's, on the bare faces that join."}, "search": ["the learned potential PET-MAD, with D3's dispersion, relaxed 32 placings of 4 pairs of endings, and has a work of separation of 3.57 J/m² for this one", "TiAlN₂ ends, before relaxing and in one cell of its face, in TiN, AlN at 2.1 Å", "HfRu ends, before relaxing and in one cell of its face, in Ru, Hf at 1.6 Å", "TiAlN₂'s indices are on its ordered cell's axes, and its (001) is the (100) face of its parent rock salt"], "other_endings": ["in the same DFT with HfRu ending in Hf, Ru at 1.6 Å, which ranks 0.50 J/m² behind: contact potential +2.66 eV and work of separation 2.81 J/m², with a bare work function of 4.31 eV for HfRu and Hf–N nearest across (its joined cell's furthest atom, of Hf, moved 0.58 Å)", "in the same DFT with TiAlN₂ ending in AlN, TiN at 2.1 Å, which ranks 0.65 J/m² behind: contact potential +1.50 eV and work of separation 2.91 J/m², with a bare work function of 2.58 eV for TiAlN₂ and Ru–N nearest across (its joined cell's furthest atom, of Al, moved 0.51 Å)"], "bonding": "shortest distance across 2.25 Å (Ru–N, the film's atom first); contacts within 1.17 times their covalent radii and 0.7 Å of both atoms' shortest: Ru–N 9.4 per nm² at 2.25 Å, Ru–Ti 28.1 per nm² at 2.42–2.92 Å, Hf–Ti 2.3 per nm² at 3.31 Å", "structure": {"cell_A": [[2.923, 5.847, 0.0], [-5.847, 2.923, 0.0], [0.0, 0.0, 38.4]], "symbols": "Al N Ti N Al N Ti N Al N Ti N Al N Ti N Al N Ti N Al N Ti N Al N Ti N Al N Ti N Al N Ti N Al N Ti N Al N Ti N Al N Ti N Al N Ti N Al N Ti N Al N Ti N Hf Ru Hf Ru Hf Ru Hf Ru Hf Ru Hf Ru Hf Ru Hf Ru Hf Ru Hf Ru Hf Ru Hf Ru Hf Ru Hf Ru Hf Ru Hf Ru", "substrate_atoms": 60, "positions_from_the_learned_potential_A": [[-2.92, 2.93, 7.48], [-1.47, 4.39, 7.39], [-1.46, 4.38, 9.55], [-2.92, 2.92, 9.55], [-2.92, 2.92, 11.63], [-1.46, 4.39, 11.63], [-1.45, 4.39, 13.72], [-2.92, 2.92, 13.7], [-2.92, 2.92, 15.74], [-1.45, 4.41, 15.77], [-1.53, 4.4, 17.91], [-2.92, 2.92, 17.62], [-2.92, 5.85, 7.48], [-1.47, 7.31, 7.39], [-1.46, 7.31, 9.55], [-2.92, 5.85, 9.55], [-2.92, 5.85, 11.63], [-1.46, 7.31, 11.63], [-1.47, 7.3, 13.72], [-2.93, 5.84, 13.69], [-2.95, 5.86, 15.83], [-1.48, 7.28, 15.77], [-1.39, 7.29, 17.91], [-2.94, 5.83, 17.82], [-0.0, 0.0, 7.48], [-4.39, 4.39, 7.39], [-4.39, 4.38, 9.55], [2.92, 5.85, 9.55], [0.0, 0.0, 11.63], [-4.39, 4.39, 11.63], [-4.39, 4.39, 13.72], [-2.92, 8.76, 13.69], [-2.93, 8.75, 15.83], [-4.41, 4.4, 15.77], [-4.4, 4.32, 17.91], [-2.91, 8.75, 17.82], [-0.0, 2.93, 7.48], [1.46, 4.39, 7.39], [1.46, 4.38, 9.55], [-0.0, 2.92, 9.55], [0.0, 2.92, 11.63], [1.46, 4.39, 11.63], [1.46, 4.38, 13.71], [-0.0, 2.93, 13.69], [0.01, 2.95, 15.83], [1.46, 4.38, 15.8], [1.46, 4.38, 18.13], [-0.01, 2.94, 17.82], [-0.0, 5.85, 7.48], [-1.47, 1.46, 7.39], [-1.46, 1.46, 9.55], [-0.0, 5.85, 9.55], [0.0, 5.85, 11.63], [-1.46, 1.46, 11.63], [-1.45, 1.45, 13.72], [0.01, 5.85, 13.69], [0.03, 5.84, 15.83], [-1.44, 1.45, 15.77], [-1.44, 1.53, 17.91], [0.02, 5.86, 17.82], [-1.46, 5.86, 31.01], [0.73, 6.57, 29.52], [-1.46, 5.85, 27.84], [0.73, 6.58, 26.25], [-1.46, 5.85, 24.63], [0.72, 6.59, 23.05], [-1.45, 5.85, 21.42], [0.57, 6.37, 19.95], [-2.92, 2.93, 31.01], [-0.73, 3.65, 29.52], [-2.92, 2.93, 27.84], [-0.73, 3.66, 26.25], [-2.92, 2.92, 24.59], [-0.74, 3.64, 23.05], [-2.92, 2.92, 21.28], [-0.52, 3.49, 19.95], [1.47, 4.39, 31.01], [-2.19, 8.04, 29.52], [1.46, 4.39, 27.84], [-2.19, 8.04, 26.25], [1.46, 4.39, 24.65], [-2.18, 8.05, 23.05], [1.47, 4.38, 21.51], [-2.39, 8.2, 19.95], [0.01, 1.47, 31.01], [-3.65, 5.11, 29.52], [0.0, 1.46, 27.84], [-3.65, 5.12, 26.25], [0.0, 1.46, 24.63], [-3.64, 5.1, 23.05], [0.01, 1.46, 21.42], [-3.48, 5.32, 19.95]], "relaxed_positions_A": [[-2.92, 2.93, 7.48], [-1.47, 4.39, 7.39], [-1.46, 4.38, 9.55], [-2.92, 2.92, 9.55], [-2.92, 2.92, 11.63], [-1.46, 4.39, 11.63], [-1.45, 4.4, 13.73], [-2.92, 2.92, 13.72], [-2.92, 2.92, 15.77], [-1.44, 4.41, 15.81], [-1.53, 4.4, 17.99], [-2.92, 2.92, 17.64], [-2.92, 5.85, 7.48], [-1.47, 7.31, 7.39], [-1.46, 7.31, 9.55], [-2.92, 5.85, 9.55], [-2.92, 5.85, 11.63], [-1.46, 7.31, 11.63], [-1.47, 7.3, 13.73], [-2.93, 5.84, 13.71], [-2.95, 5.85, 15.86], [-1.48, 7.28, 15.81], [-1.39, 7.29, 17.99], [-2.96, 5.83, 17.86], [-0.0, 0.0, 7.48], [-4.39, 4.39, 7.39], [-4.39, 4.38, 9.55], [2.92, 5.85, 9.55], [0.0, 0.0, 11.63], [-4.39, 4.39, 11.63], [-4.4, 4.4, 13.73], [-2.92, 8.76, 13.71], [-2.93, 8.74, 15.86], [-4.41, 4.4, 15.81], [-4.4, 4.31, 17.99], [-2.9, 8.73, 17.86], [-0.0, 2.93, 7.48], [1.46, 4.39, 7.39], [1.46, 4.38, 9.55], [-0.0, 2.92, 9.55], [0.0, 2.92, 11.63], [1.46, 4.39, 11.63], [1.46, 4.38, 13.72], [-0.0, 2.93, 13.71], [0.01, 2.95, 15.86], [1.46, 4.38, 15.84], [1.46, 4.38, 18.2], [-0.02, 2.96, 17.86], [-0.0, 5.85, 7.48], [-1.47, 1.46, 7.39], [-1.46, 1.46, 9.55], [-0.0, 5.85, 9.55], [0.0, 5.85, 11.63], [-1.46, 1.46, 11.63], [-1.45, 1.45, 13.73], [0.01, 5.85, 13.71], [0.03, 5.84, 15.86], [-1.43, 1.44, 15.81], [-1.44, 1.53, 17.99], [0.04, 5.86, 17.86], [-1.45, 5.85, 31.01], [0.74, 6.57, 29.52], [-1.46, 5.85, 27.83], [0.73, 6.58, 26.25], [-1.46, 5.85, 24.65], [0.73, 6.59, 23.07], [-1.46, 5.85, 21.47], [0.54, 6.39, 19.99], [-2.91, 2.93, 31.01], [-0.73, 3.65, 29.52], [-2.92, 2.92, 27.83], [-0.73, 3.65, 26.25], [-2.92, 2.92, 24.61], [-0.74, 3.65, 23.07], [-2.92, 2.92, 21.32], [-0.55, 3.46, 19.99], [1.47, 4.39, 31.01], [-2.19, 8.03, 29.52], [1.47, 4.39, 27.83], [-2.19, 8.04, 26.25], [1.46, 4.38, 24.66], [-2.18, 8.05, 23.07], [1.46, 4.38, 21.5], [-2.37, 8.23, 19.99], [0.01, 1.47, 31.01], [-3.65, 5.11, 29.52], [0.01, 1.46, 27.83], [-3.65, 5.12, 26.25], [0.0, 1.46, 24.65], [-3.64, 5.1, 23.07], [0.0, 1.46, 21.47], [-3.46, 5.3, 19.99]], "largest_force_eV_per_A": 0.02}, "run_times": ["structure search with the learned potential PET-MAD and D3 (92 atoms): 179 s on 16 vCPUs (AMD EPYC).", "r²SCAN+rVV10 relaxation of a slab in our DFT code, 6 runs (32 to 92 atoms): 44 to 832 s each on 16 vCPUs (AMD EPYC, Intel Xeon).", "r²SCAN+rVV10 single point of a slab in our DFT code, 7 runs (32 to 92 atoms): 18 to 477 s each on 16 vCPUs (AMD EPYC, Intel Xeon).", "r²SCAN+rVV10 relaxation of a slab in our DFT code (32 atoms): 155 s on 16 vCPUs (AMD EPYC)."]}